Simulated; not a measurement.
{"formula": "PrBi", "space_group": "P4/mmm", "property": "band gap", "method": {"name": "HSE06, without phonons or spin–orbit coupling", "program": "our DFT code", "known_error": "In our tests HSE06 closed several narrow gaps, of up to 0.3 eV, and an optical one of 0.75 eV. A zero can also be false where the real crystal has a lower symmetry."}, "notes": ["The remaining notes are on the crystal's structure and ground state.", "Pr is calculated as trivalent, with its 4f electrons held in the core, so their moment and levels are left out. Its PAW file is pslibrary's, regenerated with an added f projector that was set by agreement with VASP.", "The ground state's values with spin–orbit coupling are our DFT code's without it, plus the changes that VASP finds in r²SCAN, since our DFT code can't add it with our PAW files that hold 4f electrons in the core."], "structure": {"cell": {"a": 4.23, "c": 3.459}, "sites": [["Pr", "1a", 0, 0, 0], ["Bi", "1d", 0.5, 0.5, 0.5]], "relaxed_in": "r²SCAN+rVV10", "starting_structure": "a calculated one from the Open Quantum Materials Database"}, "values": {"band_gap_eV": 0.0}, "ground_state": {"method": "r²SCAN+rVV10", "program": "our DFT code", "energy_above_hull_meV_per_atom": 258, "band_gap_eV": 0.0, "band_gap_with_spin_orbit_eV": 0.0, "magnetic_order_without_4f_moments": "none"}, "notes_on_the_results": {"notes": ["The remaining notes are on the crystal's structure and ground state.", "The crystal lies 258 meV per atom above another structure of this formula, a measured one (COD 9008699) in space group Fm-3m."]}, "run_times": {"this_property": ["Our DFT code, HSE06 single point with band energies (2 atoms, 250 k-points, bands at 9 k-points): 65 s on 16 vCPUs (AMD EPYC)."]}}